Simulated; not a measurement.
{"formula": "ThAs", "space_group": "Fm-3m", "property": "surface energy and work function", "of": {"face": "(1 1 1)", "termination": "half a plane of As, with Th at 1.73 Å beneath it as cut"}, "method": {"name": "r²SCAN+rVV10 on a slab", "program": "dft", "known_error": "In our r²SCAN tests, work functions were 0.2 eV too low on average and up to 0.7 (37 faces of 16 crystals), and five elements' mean surface energies within 21% of measurement; compounds' are untested."}, "notes": ["The surface stress is rough: in our test on one face of a metal, it went from 0.8 to 1.9 N/m with the mesh and the thickness.", "The cut leaves half of one plane on each side, and a face that ends in a whole plane can have very different values.", "The cut breaks 19.3 Th–As (3.00 Å) bonds per nm², for the two new faces together.", "The slab is bare and stoichiometric. A learned potential (PET-OMat) chose its cut and starting positions, from which r²SCAN+rVV10 relaxed it. A reconstruction may have been missed, and no other thickness was tried.", "The values leave out spin–orbit coupling."], "structure": {"cell": {"a": 5.992}, "sites": [["Th", "4a", 0, 0, 0], ["As", "4b", 0.5, 0.5, 0.5]], "relaxed_in": "r²SCAN+rVV10", "starting_structure": "a measured one from the Crystallography Open Database", "slab": {"atoms": 16, "thickness_A": 13.8, "surface_cell": {"a": 4.24, "b": 7.34, "gamma": 90.0}}}, "values": {"surface_energy_J_per_m2": 1.92, "work_function_eV": 4.56, "tensile_surface_stress_averaged_over_directions_N_per_m": 1.0, "outer_atoms_move_out_from_slab_middle_A": {"As": -0.17}}, "ground_state": {"method": "r²SCAN+rVV10", "program": "dft", "energy_above_hull_meV_per_atom": 0, "magnetic_order": "none"}, "notes_on_the_results": {"notes": ["Another cut of this face gives 2.2 J/m², as the mean of its two sides.", "Another cut of this face gives 2.07 J/m²."]}, "run_times": {"this_property": ["The learned potential PET-OMat, first guess at the structure, which DFT may not use (2 atoms): 7 s on 4 vCPUs (Intel Xeon).", "The learned potential PET-OMat, screening and relaxations of candidate slabs, 3 runs (at most 112 atoms): from 20 s (1 face) to 29 s (7 faces) on 16 vCPUs (AMD EPYC), summing to 69 s.", "r²SCAN+rVV10 relaxation in a fixed cell, 6 runs (cell with vacuum): from 10 s (8 atoms, 81 k-points, 4 steps) to 64 s (28 atoms, 35 k-points, 5 steps) on 16 vCPUs (AMD EPYC), summing to 2.6 min.", "r²SCAN+rVV10 single point, 7 runs: from 20 s (2 atoms, 3,211 k-points) to 83 s (4 atoms, 1,976 k-points) on 4 vCPUs (AMD EPYC), summing to 4.9 min.", "r²SCAN+rVV10 single point, 4 runs (cell with vacuum): from 20 s (14 atoms, 130 k-points) to 49 s (28 atoms, 70 k-points) on 16 vCPUs (AMD EPYC), summing to 2.4 min.", "Together these used 2.0 vCPU-hours.", "These runs were for 6 cuts of its faces together."]}}